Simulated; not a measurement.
{"formula": "CoGa", "space_group": "P2_1", "property": "electric field gradients and quadrupole couplings", "method": {"name": "r²SCAN", "program": "dft", "known_error": "In our tests on 74 crystals, none a known magnet or with a U, 83 quadrupole couplings lay typically 10% from the measured ones, but small ones can be far off, and in four salts with nearly degenerate d orbitals Fe's Mössbauer splittings were mostly 1.6 to 3 times too large."}, "notes": ["The gradients are for atoms at rest. Vzz is the tensor's principal value of largest size. A coupling is the size of eQVzz/h, for the isotope's tabulated quadrupole moment Q (Stone, IAEA, INDC(NDS)-0833, 2021). A site's number counts its element's sites in the structure's order.", "The gradients are those of the magnetic state, whose order, uneven filling of the orbitals or slight distortion can give a site a gradient or an asymmetry that the structure's symmetry forbids. Where it makes a site's atoms differ, the largest is given. An NQR line leaves out the hyperfine field of that order, which would split it.", "The remaining notes are on the crystal's structure and ground state.", "r²SCAN puts the magnetic metals Cr, Fe and Co too low in energy beside many of their compounds, so one that has been made can seem unstable, most of all where that element is among its competing phases.", "r²SCAN can give a metal moments that are too large, or that the real one lacks, and can choose the wrong order."], "caution": "Some of these results are doubtful; see the notes after them.", "structure": {"cell": {"a": 4.64, "b": 4.567, "c": 4.661, "beta": 90.84}, "sites": [["Co", "2a", 0.094, 0, 0.3757], ["Co", "2a", 0.3859, 0.2157, 0.8532], ["Ga", "2a", 0.101, 0.521, 0.1427], ["Ga", "2a", 0.4199, 0.7049, 0.6583]], "relaxed_in": "r²SCAN", "starting_structure": "a calculated one from the Alexandria database"}, "values": {"sites": {"Co1": {"Vzz_1e21_V_per_m2": 1.14, "asymmetry": 0.39, "isotope": "59Co", "quadrupole_coupling_size_MHz": 11.5, "highest_NQR_line_MHz": 2.43}, "Co2": {"Vzz_1e21_V_per_m2": 2.1, "asymmetry": 0.75, "isotope": "59Co", "quadrupole_coupling_size_MHz": 21.3, "highest_NQR_line_MHz": 4.3}, "Ga1": {"Vzz_1e21_V_per_m2": -7.4, "asymmetry": 0.27, "Vzz_axis": "towards a neighbouring Co", "isotope": "69Ga", "quadrupole_coupling_size_MHz": 30.6, "highest_NQR_line_MHz": 15.5}, "Ga2": {"Vzz_1e21_V_per_m2": -5.22, "asymmetry": 0.3, "Vzz_axis": "towards a neighbouring Co", "isotope": "69Ga", "quadrupole_coupling_size_MHz": 21.6, "highest_NQR_line_MHz": 10.9}}}, "ground_state": {"method": "r²SCAN", "program": "dft", "energy_above_hull_meV_per_atom": 84, "magnetic_order": "antiferromagnetic", "kind_of_order_is_decided_in_this_method": false}, "notes_on_the_results": {"notes": ["By Löwdin's projections, Ga1's p orbital along the axis of Vzz holds 0.90 electrons, and the two across it 0.76 each on average; Ga2's p orbital along the axis of Vzz holds 0.88 electrons, and the two across it 0.77 each on average. These counts move charge from anions to cations, so they compare only between sites with like neighbours, and to about 0.03 electron. In our tests an imbalance of under 0.2 electron followed the gradient poorly.", "At Co1 and Co2, a coarser mesh of k-points may change the gradient by up to a quarter, or by 0.04 × 10²¹ V/m² where it is small.", "The remaining notes are on the crystal's structure and ground state.", "The crystal's relaxation began in space group P2_13 with 8 atoms in the primitive cell, and didn't keep that symmetry.", "The crystal lies 84 meV per atom above another structure of this formula, a measured one (COD 1540151) in space group Pm-3m.", "The magnetic order is undecided, since the lowest states are too close to rank with confidence.", "Against the structure on which the magnetic orders were first compared, the lowest one's relaxation strains the crystal by up to 1.6% and shifts atoms by up to 0.10 Å."]}, "run_times": {"this_property": ["r²SCAN single point with electric field gradients, 2 runs (16 atoms, spin-polarised): 4.0 min (448 k-points) and 6.8 min (960 k-points) on 16 vCPUs (AMD EPYC).", "r²SCAN single point (16 atoms, 512 k-points, spin-polarised): 5.5 min on 16 vCPUs (AMD EPYC).", "Together these used 4.3 vCPU-hours."]}}